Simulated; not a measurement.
{"formula": "Zr2Nb2Ru", "space_group": "I4/mmm", "property": "Bader charges", "method": {"name": "r²SCAN, with Bader's analysis of the density", "program": "our DFT code", "known_error": "In our tests on over 100 crystals, our DFT code's and VASP's mean charges of an element differed by 0.01 e in the median, and by about 0.3 e at most, in perchlorates, where our DFT code's match a calculation with all the electrons."}, "notes": ["A Bader charge is not an oxidation state: in a salt it's usually smaller, and in an alloy it also counts how the atoms share the space.", "Our own script averages the atoms' charges, and gives any maximum of the density on a bond between two like atoms of a non-metal or metalloid to those atoms.", "Electrons between the atoms, as in an electride, count as an atom's unless the density has a maximum there."], "structure": {"cell": {"a": 3.318, "c": 16.901}, "sites": [["Zr", "4e", 0, 0, 0.405], ["Nb", "4e", 0, 0, 0.2064], ["Ru", "2a", 0, 0, 0]], "relaxed_in": "r²SCAN", "starting_structure": "a calculated one from the Alexandria database"}, "values": {"mean_charges_e": {"Zr": 1.19, "Nb": -0.33, "Ru": -1.71}, "mean_basin_volumes_Å3": {"Zr": 15.0, "Nb": 19.9, "Ru": 23.2}}, "ground_state": {"method": "r²SCAN", "program": "our DFT code", "energy_above_hull_meV_per_atom": 29, "magnetic_order": "none"}, "run_times": {"this_property": ["Our DFT code, r²SCAN single point with Bader charges (5 atoms, 1,125 k-points): 19 s on 4 vCPUs (AMD EPYC)."]}}